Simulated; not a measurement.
{"formula": "MgH2", "space_group": "P4_2/mnm", "property": "relaxed structure and ground state", "method": {"name": "PBE+D3", "program": "dft", "in_general": "The crystal is relaxed with density functional theory in a plane-wave PAW code, using PBE+D3, with spin. That is PBE, a GGA functional, with the D3(BJ) correction for dispersion forces. DFT starts from a learned potential's guess (PET-MAD or PET-OMat) where that lies near the starting structure, and from the starting structure too where the guess goes far. A few collinear magnetic orders are tried wherever a moment survives, and the relaxation keeps the starting symmetry unless such an order lowers it. All this is at 0 K, for perfectly ordered crystals, without zero-point energy, spin–orbit coupling or a Hubbard U."}, "values": {"volume_Å3_per_atom": 9.79, "density_g_per_cm3": 1.49, "formation_energy_eV_per_atom": -0.221, "band_gap_eV": 3.75, "least_direct_gap_eV": 4.68, "magnetic_order": "none"}, "structure": {"cell": {"a": 4.434, "c": 2.988}, "sites": [["Mg", "2a", 0, 0, 0], ["H", "4f", 0.3043, 0.3043, 0]], "relaxed_in": "PBE+D3", "starting_structure": "a measured one from the Crystallography Open Database", "before_relaxation": {"space_group": "P4_2/mnm", "cell": {"a": 4.517, "c": 3.021}, "sites": [["Mg", "2a", 0, 0, 0], ["H", "4f", 0.306, 0.306, 0]]}}, "measured": ["Measured at an unlisted temperature: a = 4.517 Å and c = 3.021 Å (Ellinger et al., Journal of the American Chemical Society 77, 2647, 1955; COD 4124639). The relaxed volume is 4.7% smaller. In the measured cell, the relaxed fractional coordinates put every atom within 0.02 Å of its measured place."], "notes_on_the_results": {"notes": ["Relaxed MgH₂: space group P4_2/mnm, 6 atoms in the primitive cell, 9.79 Å³ per atom, 1.49 g/cm³", "Neighbours: Mg has 6 H (2 at 1.91 and 4 at 1.93 Å) [MgH₆ octahedron, angles 79 to 101°]. H has 3 Mg (1 at 1.91 and 2 at 1.93 Å). The shortest Mg–Mg distance is 2.99 Å.", "Formation energy: −0.221 eV per atom, from hcp Mg (space group P6_3/mmc) and H₂ molecules.", "Magnetism: no moments survive from a start with parallel spins.", "Band gap (PBE+D3): 3.75 eV, indirect, from a point near k = (0.14, 0.14, 0) to a point near k = (0.4, 0.4, 0.5). The least direct gap is 4.68 eV, at a point near k = (0.36, 0.36, 0.5). Here k is in the reciprocal axes of the conventional cell."]}, "run_times": {"this_calculation": ["PBE+D3 single point, 2 runs (6 atoms): 1 s (648 k-points) and 4 s (144 k-points, spin-polarised) on 4 vCPUs.", "PBE+D3 relaxation (6 atoms, 144 k-points, 5 steps): 3 s on 4 vCPUs (AMD EPYC).", "PBE+D3 single point with band energies, 3 runs (6 atoms, 144 k-points): from 1 s (bands at 21 k-points) to 2 s (bands at 120 k-points) on 4 vCPUs (AMD EPYC), summing to 4 s.", "s-dftd3, D3 dispersion energies at several volumes (6 atoms): 1 s on 4 vCPUs (Intel Xeon).", "Together these used 52 vCPU-seconds."]}}